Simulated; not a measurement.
{"formula": "Hf3Pt4Bi2Sb2", "space_group": "I-42m", "property": "orbital make-up of the electronic states", "method": {"name": "r²SCAN, with Löwdin's projections of the states", "program": "our DFT code", "known_error": "In our tests on 61 crystals, our DFT code and VASP agreed within 0.05 eV on a centre and 1 point on a share nine times in ten, but another choice of orbitals often changes a share by 10 to 60% of itself, and typically moves a centre by 0.1 eV, or by 0.3 for an early metal's d and 0.7 for a metal's p."}, "notes": ["Our DFT code projects the states on free atoms' orbitals, made orthogonal by Löwdin's method, and our own script averages over energy, so counts and shares are approximate.", "A shell's centre is the mean energy of the middle 80% of its filled states, over all its element's atoms, and its marks are the means around their 10% and 90% points. Its count includes its share of the bonds, so a formally empty shell has one too.", "Energies are from the valence-band top, and states are counted down to −12 eV, or −17 for Hf 5d, Bi 6s, Bi 6p, Sb 5s and Sb 5p. A shell may have gaps between its marks, so its centre is a mean and needn't be a level. Weight in a distant band can pull a mark far out, and the centre too.", "The shares of the highest filled and the lowest empty state are means over any states that are degenerate with them. Those within 0.3 eV can differ, since a flatter band nearby can outweigh that state.", "The rest of the states lies in shells that aren't named, such as most elements' outer s, or in no orbital, as between the atoms. Most metals' empty p shells aren't projected on, so their neighbours' counts and shares take in part of that weight.", "The remaining notes are on the crystal's structure and ground state.", "Without spin–orbit coupling, the gap in r²SCAN of a compound of Pb, Bi or Po can be far wider than the real one, as it is in PbTe and Bi₂Te₃."], "structure": {"cell": {"a": 6.406, "c": 12.699}, "sites": [["Hf", "2a", 0, 0, 0], ["Hf", "4d", 0, 0.5, 0.25], ["Pt", "8i", 0.2323, 0.2323, 0.1354], ["Bi", "4c", 0, 0.5, 0], ["Sb", "4e", 0, 0, 0.2668]], "relaxed_in": "r²SCAN", "starting_structure": "a calculated one from the Open Quantum Materials Database"}, "values": {"filled_shells": {"Hf 5d": {"electrons_per_atom": 2.9, "centre_eV": -2.88, "lower_mark_eV": -6.8, "upper_mark_eV": -0.6}, "Pt 5d": {"electrons_per_atom": 8.9, "centre_eV": -4.08, "lower_mark_eV": -5.4, "upper_mark_eV": -2.4}, "Bi 6s": {"electrons_per_atom": 1.7, "centre_eV": -11.38, "lower_mark_eV": -12.0, "upper_mark_eV": -6.6}, "Bi 6p": {"electrons_per_atom": 3.6, "centre_eV": -3.01, "lower_mark_eV": -5.9, "upper_mark_eV": -0.8}, "Sb 5s": {"electrons_per_atom": 1.6, "centre_eV": -10.1, "lower_mark_eV": -10.9, "upper_mark_eV": -4.0}, "Sb 5p": {"electrons_per_atom": 3.5, "centre_eV": -3.74, "lower_mark_eV": -6.2, "upper_mark_eV": -0.9}}, "shares_within_0.3_eV_of_the_valence_band_top_percent": {"Hf 5d": 49, "Bi 6p": 31, "Pt 5d": 7, "Sb 5p": 3, "the rest": 9}, "shares_within_0.3_eV_of_the_conduction_band_bottom_percent": {"Hf 5d": 36, "Pt 5d": 16, "Bi 6s": 11, "Sb 5p": 10, "Sb 5s": 4, "Bi 6p": 1, "the rest": 21}, "shares_of_the_highest_filled_state_percent": {"Bi 6p": 45, "Hf 5d": 38, "Pt 5d": 7, "the rest": 10}, "shares_of_the_lowest_empty_state_percent": {"Hf 5d": 37, "Pt 5d": 18, "Bi 6s": 11, "Sb 5p": 9, "Sb 5s": 3, "the rest": 21}}, "ground_state": {"method": "r²SCAN", "program": "our DFT code", "energy_above_hull_meV_per_atom": 21, "magnetic_order": "none"}, "notes_on_the_results": {"notes": ["These states are calculated without spin–orbit coupling, which would split Bi 6p, Hf 5d, Pt 5d and Sb 5p."]}, "run_times": {"this_property": ["Our DFT code, r²SCAN single point with density of states (11 atoms, 5×5×5 k-mesh, 10×10×10 k-mesh for the density of states): 42 s on 16 vCPUs (AMD EPYC)."]}}